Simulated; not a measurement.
{"formula": "W2(PO4)3", "space_group": "P2_1/c", "property": "band gap", "method": {"name": "HSE06, without phonons or spin–orbit coupling", "program": "dft", "known_error": "In our one test on a magnet of a 4d or 5d metal HSE06's gap was about 2 eV wider than the measured one, and in 44 magnetic insulators of 3d metals it missed by 0.7 eV on average."}, "notes": ["Spin–orbit coupling, which is left out, may change this gap.", "An atomic sphere holds only a third to three quarters of a 4d or 5d ion's spin.", "Coordinates of k are in the reciprocal axes of the conventional cell.", "The remaining notes are on the crystal's structure and ground state.", "The gap in r²SCAN+U may be too narrow, but a U on Mo or W can also open a gap in a crystal that is really a metal.", "The magnetic orders were compared without spin–orbit coupling, which is strong on W, and can change which is lowest.", "r²SCAN+U can choose the wrong magnetic order, or give one to a crystal that really has none."], "caution": "Some of these results are doubtful; see the notes after them.", "structure": {"cell": {"a": 8.554, "b": 8.767, "c": 14.642, "beta": 125.19}, "sites": [["W", "4e", 0.1285, 0.0353, 0.3793], ["W", "4e", 0.3681, 0.0379, 0.1202], ["P", "4e", 0.039, 0.7497, 0.507], ["P", "4e", 0.2495, 0.1163, 0.8537], ["P", "4e", 0.4622, 0.6145, 0.8563], ["O", "4e", 0.0218, 0.6896, 0.0989], ["O", "4e", 0.0212, 0.6315, 0.9281], ["O", "4e", 0.0776, 0.0114, 0.7797], ["O", "4e", 0.134, 0.1378, 0.0656], ["O", "4e", 0.2091, 0.2169, 0.3244], ["O", "4e", 0.2212, 0.6564, 0.5596], ["O", "4e", 0.3033, 0.6154, 0.8744], ["O", "4e", 0.3316, 0.085, 0.9757], ["O", "4e", 0.3454, 0.0704, 0.5388], ["O", "4e", 0.4064, 0.0685, 0.8361], ["O", "4e", 0.4136, 0.0028, 0.2653], ["O", "4e", 0.4799, 0.728, 0.3166]], "relaxed_in": "r²SCAN+U (U = 3 eV on W)", "starting_structure": "a calculated one from the Alexandria database"}, "values": {"band_gap_eV": 1.39, "gap_type": "indirect, but nearly direct", "valence_top_at": "zone-boundary point k = (0.5, 0, 0)", "conduction_bottom_at": "zone-boundary point k = (0.5, 0, −0.5)", "least_direct_gap_eV": 1.41, "least_direct_gap_at": "zone-boundary point k = (0.5, 0, −0.5)", "band_gap_with_spin_orbit_eV": null, "sizes_of_the_largest_moments_within_atomic_spheres_μB": {"W": 0.93}}, "ground_state": {"method": "r²SCAN+U", "program": "dft", "energy_above_hull_meV_per_atom": 2, "band_gap_eV": 1.57, "band_gap_with_spin_orbit_eV": 1.52, "magnetic_order": "antiferromagnetic"}, "notes_on_the_results": {"notes": ["At their nearest, the two edges' k-points lie 0.26 Å⁻¹ apart.", "HSE06 can hold up moments and open a false gap in a compound of a 4d or 5d metal that is really a metal, as many ruthenates and molybdates are.", "HSE06 with spin–orbit coupling isn't set up here for magnets. The change that the coupling makes in r²SCAN+U would leave a gap of 1.34 eV, but what it does to this partly filled shell there needn't hold in HSE06."]}, "run_times": {"this_property": ["HSE06 single point with band energies, 2 runs (68 atoms, 8 k-points, bands at 4 k-points, spin-polarised): 1.8 to 4.5 min each on 32 vCPUs.", "PBEsol+U single point, 2 runs (68 atoms, 4 k-points, spin-polarised): 41 to 49 s each on 4 vCPUs (Intel Xeon).", "PBEsol+U search for the lowest filling of the orbitals (68 atoms, 4 k-points, spin-polarised, light settings): 3.6 min on 16 vCPUs (Intel Xeon).", "Together these used 4.4 vCPU-hours."]}}